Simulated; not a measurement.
{"formula": "ZrTe3O8", "space_group": "Ia-3", "property": "refractive index and optical absorption", "method": {"name": "r²SCAN by independent particles, moved to HSE06's gap, without excitons, local fields, phonons or spin–orbit coupling", "program": "dft", "known_error": "In our tests on 54 crystals with direct gaps over 1.2 eV, it missed the refractive index measured below the gap by 3% on average, while Abbe numbers were about a quarter too high, and absorption near the edge was often only half the measured."}, "notes": ["If p, d or f levels of Te form a band edge, spin–orbit coupling mixes them, which can brighten a weak or forbidden transition, though not one that parity forbids.", "The remaining notes are on the crystal's structure and ground state.", "The gap in r²SCAN is typically 20 to 30% too narrow, by our tests.", "With spin–orbit coupling a gap in r²SCAN is usually too narrow, so it needn't be nearer the real one than the gap without."], "caution": "Some of these results are doubtful; see the notes after them.", "values": {"refractive_index_at_long_wavelengths": 2.07, "electronic_permittivity": 4.27, "refractive_index_at_589_nm": 2.12, "abbe_number": 27, "onset_of_direct_absorption_at_1_per_μm_eV": 5.11, "onset_above_band_gap_eV": 0.02, "onset_of_direct_absorption_at_10_per_μm_eV": 5.31, "direct_absorption_at_589_nm_per_μm": 0, "efficiency_of_an_ideal_solar_cell_0.5_μm_thick_by_direct_absorption_percent": 0.0}, "structure": {"cell": {"a": 11.391}, "sites": [["Zr", "8a", 0, 0, 0], ["Te", "24d", 0.203, 0, 0.25], ["O", "16c", 0.1667, 0.1667, 0.1667], ["O", "48e", 0.0637, 0.1394, 0.5996]], "relaxed_in": "r²SCAN", "starting_structure": "a measured one from the Crystallography Open Database"}, "ground_state": {"method": "r²SCAN", "program": "dft", "energy_above_hull_meV_per_atom": 0, "magnetic_order": "none"}, "notes_on_the_results": {"notes": ["Every transition is moved up by 0.82 eV, which makes the least direct gap 5.08 eV, as in HSE06. That is also its band gap.", "The transition across r²SCAN's least direct gap, at Γ, is weak: its Kane energy 2|p|²/m is 0.67 eV, as a mean over polarisations. Several states lie at each end, and the Kane energy is summed over those at one end. The first transition at that point whose mean Kane energy is 1 eV or more lies 0.06 eV higher.", "Up to 12 eV, the mean ε₂, smoothed, has peaks of 6.8 at 5.6 eV and 7.1 at 6.7 eV.", "Spin–orbit coupling, which is left out, narrows the least direct gap by 0.16 eV, and may move the onsets by as much.", "The onsets share the error of HSE06's gap. In our tests on crystals other than halides to which it gave 4 to 6 eV, HSE06 missed 14 measured band gaps by 0.4 eV on average, nearly always too narrow, and 28 edges of absorption by as much, either way.", "The remaining notes are on the crystal's structure and ground state.", "The ground state's band edges weren't searched for again with spin–orbit coupling, so its gap with that may be too wide."]}, "run_times": {"this_property": ["HSE06 single point with band energies (48 atoms, 2×2×2 k-mesh, bands at 1 k-point): 31 s on 32 vCPUs (AMD EPYC).", "r²SCAN single point with independent-particle optics (48 atoms, 3×3×3 k-mesh, 173 empty bands): 5.9 min on 16 vCPUs (AMD EPYC).", "r²SCAN single point with independent-particle optics (48 atoms, 3×3×3 k-mesh, 1 k-point for the optics, 106 empty bands): 52 s on 4 vCPUs (AMD EPYC).", "Together these used 1.9 vCPU-hours."]}}